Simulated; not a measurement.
{"formula": "Ba2SrRuO6", "space_group": "Fm-3m", "property": "band gap", "method": {"name": "HSE06, without phonons or spin–orbit coupling", "program": "dft", "known_error": "In our one test on a magnet of a 4d or 5d metal HSE06's gap was about 2 eV wider than the measured one, and in 44 magnetic insulators of 3d metals it missed by 0.7 eV on average."}, "notes": ["The least direct gap is taken within one spin.", "HSE06's band edges were sought on its k-mesh, at points where the ground state's bands lie at or near their edges, and where its own levels pointed to a narrower gap. So a place that symmetry doesn't fix is usually taken from those bands, and is only rough.", "Coordinates of k are in the reciprocal axes of the conventional cell.", "The remaining notes are on the crystal's structure and ground state.", "Without a U, r²SCAN can turn an insulating oxide or halide with moments into a metal.", "r²SCAN can give a metal moments that are too large, or that the real one lacks, and can choose the wrong order."], "caution": "Some of these results are doubtful; see the notes after them.", "values": {"band_gap_eV": 1.01, "gap_type": "indirect", "valence_top_at": "X", "conduction_bottom_at": "Γ", "least_direct_gap_eV": 1.12, "least_direct_gap_at": "near k = (0.8, 0.4, 0)"}, "structure": {"cell": {"a": 8.546}, "sites": [["Ba", "8c", 0.25, 0.25, 0.25], ["Sr", "4a", 0, 0, 0], ["Ru", "4b", 0.5, 0.5, 0.5], ["O", "24e", 0.2767, 0, 0]], "relaxed_in": "r²SCAN", "starting_structure": "a calculated one from the Alexandria database"}, "ground_state": {"method": "r²SCAN", "program": "dft", "energy_above_hull_meV_per_atom": 14, "band_gap_eV": 0.0, "magnetic_order": "ferromagnetic"}, "notes_on_the_results": {"notes": ["Both edges belong to the majority spin.", "HSE06's state is the lower of two that were found with the d or f orbitals filled differently, by 28 meV per atom.", "HSE06 can hold up moments and open a false gap in a compound of a 4d or 5d metal that is really a metal, as many ruthenates and molybdates are.", "The structure was relaxed as a metal's, since r²SCAN leaves it no gap.", "The remaining notes are on the crystal's structure and ground state.", "Another structure of this formula, one built by analogy with a form of Ba₂SrOsO₆, in space group I4/m, lies 12 meV per atom below the crystal.", "The Ru ions lie on a symmetry axis and, by a rough count from the net moment, may have their d level partly filled. Uniform strains that split it led to no clearly lower state, but no run started from a Jahn–Teller distortion that alternates from ion to ion. So r²SCAN could have missed a gap that needs such a distortion, or an order of the orbitals or charges.", "The ground state leaves out spin–orbit coupling, which is strong on Ru, and can change or remove the moments, and with them the order and any gap."]}, "run_times": {"this_property": ["HSE06 single point with band energies, 2 runs (10 atoms, 5×5×5 k-mesh, bands at 5 k-points, spin-polarised): 28 to 54 s each on 16 vCPUs (AMD EPYC).", "PBEsol+U single point, 3 runs (10 atoms, 16 k-points, spin-polarised): 6 to 9 s each on 4 vCPUs (Intel Xeon), summing to 22 s.", "PBEsol+U search for the lowest filling of the orbitals (10 atoms, 16 k-points, spin-polarised, light settings): 69 s on 4 vCPUs (Intel Xeon).", "PBEsol+U single point (10 atoms, 16 k-points, spin-polarised): 7 s on 4 vCPUs (Intel Xeon).", "Together these used 28 vCPU-minutes."]}}